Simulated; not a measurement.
{"formula": "GeSi3O8", "space_group": "P3_221", "property": "point defect", "of": {"defect": "interstitial O"}, "method": {"name": "r²SCAN supercell at one k-point, searched from several starting structures in PBEsol, corrected for its size, and set against HSE06's band edges", "program": "VASP 6.6.1, with our DFT code for the band edges and the permittivity, and pydefect 0.10.1 for the correction", "known_error": "This sort of defect wasn't checked systematically, but donors' levels deeper than 0.1 eV were 0.4 eV from measured ones on average, and anion vacancies' 0.6 eV; formation energies were 0.5 eV off for Schottky and Frenkel pairs, nearly all in halides, and a like calculation of neutral oxygen vacancies was 0.8 eV off."}, "notes": ["Charges from +2 to −2 were calculated, in a supercell of 72 atoms whose images lie 9.9 Å apart. There, at one mean-value k-point, away from Γ, VASP relaxed 16 defect structures with PBEsol, and then, with r²SCAN, the best at each charge that the defect held. A relaxation stops, often at its first step in the second functional, once it is predicted to gain under 4 meV more in the first or 8 meV in the second, and that gain is counted. One that runs out of steps may have up to 50 meV left. The size correction (after Kumagai and Oba) uses a static permittivity of 4.7 to 5.0 by axis.", "The remaining notes are on the crystal's structure and ground state.", "The gap in r²SCAN is typically 20 to 30% too narrow, by our tests."], "caution": "Some of these results are doubtful; see the notes after them.", "values": {"host_band_gap_eV": 6.97, "stable_charges": [1, 0, -1, -2], "transition_levels": [{"charges": "+1/0", "above_valence_band_eV": 1.39, "below_conduction_band_eV": 5.58}, {"charges": "0/-1", "above_valence_band_eV": 3.65, "below_conduction_band_eV": 3.32}, {"charges": "-1/-2", "above_valence_band_eV": 4.63, "below_conduction_band_eV": 2.34}], "formation_energy_with_fermi_level_at_valence_band_top_eV": {"+2": 2.38, "+1": 1.83, "0": 3.22, "-1": 6.87, "-2": 11.5}, "formation_energy_with_fermi_level_in_mid_gap_eV": 3.22, "growth_for_these_energies": {"favours_the_defect": "most", "chemical_potentials_from_elements_at_0_K_eV": {"O": -1.1}, "in_equilibrium_with": ["the phases into which the crystal would decompose, in its place", "O₂ gas at 1000 K and 1 bar"]}, "opposite_growth": {"chemical_potentials_from_elements_at_0_K_eV": {"O": -2.73}, "in_equilibrium_with": ["the phases into which the crystal would decompose, in its place", "elemental Ge", "solid SiO₂ from the Materials Project"], "adds_to_formation_energy_eV": 1.63}, "unpaired_electrons": {"+1": 1, "0": 0, "-1": 1, "-2": 0}, "capture_of_a_carrier": {"charge_before": -1, "captures": "hole", "zero_phonon_line_eV": 3.65, "relaxation_energy_eV": 2.47, "mean_phonon_energy_meV": 34, "huang_rhys_factor": 73.4, "classical_barrier_to_nonradiative_capture_eV": 0.14, "emission_peak_if_radiative_eV": 1.18, "emission_width_at_300_K_eV": 0.9}}, "structure": {"cell": {"a": 9.877, "c": 5.465}, "sites": [["Ge", "3a", 0.2359, 0, "2/3"], ["Si", "3a", 0.7296, 0, "2/3"], ["Si", "6c", 0.232, 0.5026, 0.6811], ["O", "6c", 0.0582, 0.8527, 0.5585], ["O", "6c", 0.0658, 0.3701, 0.5717], ["O", "6c", 0.1408, 0.7072, 0.2306], ["O", "6c", 0.2095, 0.6407, 0.7957]], "relaxed_in": "r²SCAN", "starting_structure": "an ordered model of a disordered alloy, made by putting other elements into a structure from the Materials Project or the Crystallography Open Database and relaxing it with the learned potential PET-OMat"}, "ground_state": {"method": "r²SCAN", "program": "our DFT code", "energy_above_hull_meV_per_atom": 22, "magnetic_order": "none"}, "notes_on_the_results": {"notes": ["Aligned by the mean electrostatic potential, HSE06's valence-band top lies 0.87 eV below r²SCAN's, and its conduction-band bottom 0.35 eV above r²SCAN's, whose gap is 5.75 eV with the supercell's settings. Unless it is said below, a deep level stays put while those edges move, so its depth changes by that edge's shift.", "At a charge of −2, it has 1 Si at 1.74 Å and 1 Ge at 1.82 Å, and 2 O atoms have moved 0.9 to 1.1 Å away from it. At a charge of −1, with one unpaired electron and 91% of the atoms' spin on two O, it has 1 Si at 1.82 Å, 1 Ge at 1.84 Å and 1 O at 2.04 Å, and one O atom has moved 1.1 Å away from it. At a charge of 0, it has 1 O at 1.50 Å and 1 Ge at 1.79 Å. At a charge of +1, with one unpaired electron and 90% of the atoms' spin on two O, it has 1 O at 1.34 Å.", "At a charge of +2 it or the atoms near it can rearrange, but the best such structure that was found misses being stable by 0.55 eV where it comes nearest: it has 1 O at 1.35 Å.", "These energies put the crystal 22 meV per atom above its competing phases of other formulas, which is within the functional's error, so it is taken as level with them, which narrows the chemical potentials' range or fixes them. From its element at 0 K, whatever else that would form, it costs 1.10 eV less.", "At a charge of −1 the defect can capture a hole from the valence-band top, which frees 3.65 eV. The atoms then move, by 6.0 amu^½ Å in mass-weighted distance, and give 2.47 eV to phonons, so the emission peaks at 1.18 eV. Of that relaxation, 0.32 eV is the correction for the cell's size, mostly for the ions' polarisation beyond it. The motion and its forces are only those within the cell. By the forces that set off that motion, the phonons' mean energy is 34 meV, and so the Huang–Rhys factor is 73. That makes the band 0.68 eV wide at half its height in the cold, and 0.90 eV at 300 K. The two states' parabolas cross 0.14 eV up, which is the classical barrier to capture without light. Any error in HSE06's gap passes into these energies. Stiff modes rule the phonons' mean energy, so the Huang–Rhys factor is a lower bound. The hole is taken from its band's edge, though by this method it first traps itself in this crystal, by 0.75 eV, which would lower the zero-phonon line by as much. In our tests in GaN, this method's emission peaks were 0.15 to 0.9 eV too low.", "O₂ is taken as no richer than at 1000 K and 1 bar, and all else is at 0 K. With the Fermi level less than 1.22 eV below the conduction-band bottom its energy is below zero, so it would form until it had pushed the Fermi level back.", "The size correction reaches 1.6 eV, so the energy at a charge of +2 is less sure. Each charge's spin was chosen in PBEsol, at a k-point that splits degenerate levels, so a higher one may be the true one. Only its likeliest places were calculated, so a lower one may have been missed. Only the nearest neighbours are listed, so longer bonds may be left out. HSE06 often makes so wide a gap too narrow, by a few tenths of an eV or, in the widest, by over 2 eV, so levels may lie further from one edge or both than is given, and one just inside the true gap may be missed. The edges' error also passes into the formation energies of charged states, and of those with a shallow or localised carrier."]}, "run_times": {"this_property": ["Our DFT code, r²SCAN single point (36 atoms, 36 k-points): 25 s on 4 vCPUs (AMD EPYC).", "Our DFT code, HSE06 single point with band energies (36 atoms, 16 k-points, bands at 1 k-point): 73 s on 16 vCPUs (AMD EPYC).", "Our DFT code, r²SCAN single point with band energies (36 atoms, 45 k-points, bands at 4 k-points): 38 s on 4 vCPUs (AMD EPYC).", "Our DFT code, r²SCAN DFPT Γ-point phonons, permittivity and Born charges with their ground state (36 atoms, 36 k-points, 36-point k-mesh for the density and further k-points of its own for the field's response): 1.9 min on 16 vCPUs (AMD EPYC).", "pydefect, finite-size charge corrections, 16 runs: 2 to 3 s each on 4 vCPUs (AMD EPYC), summing to 46 s.", "Its runs, timed or not, include those on the perfect crystal, and any on an element, but not those behind its hull of competing phases."]}}